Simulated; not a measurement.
{"formula": "Al3Sn(BO3)4", "space_group": "R32", "property": "piezoelectric response", "method": {"name": "r²SCAN, from the Berry phases and stresses of strained cells, the Born charges and the vibrations at Γ, at 0 K, with those charges from Berry phases, and with the electronic permittivity in HSE06, in its magnetic order", "program": "dft", "known_error": "In our tests of r²SCAN on three crystals like wurtzite, d₃₃ was 2 to 20% from the measured one, and a soft crystal's coefficients, or those whose electrons' and atoms' parts largely cancel, can be much further off; none of those tests was on a magnet."}, "notes": ["Perturbation theory here doesn't take r²SCAN with spin, so the electronic permittivity, on which k² and g rest in part, is HSE06's. In our tests HSE06's electronic permittivity was 5% below the measured one in MnO, and 7 to 25% below PBEsol+U's in four oxides.", "The coefficients are the independent ones of one domain, in Voigt's notation, with x along a and y in the plane of a and b. e is for a held strain, and d for a free crystal. Both change sign in the inverted crystal.", "The values leave out spin–orbit coupling.", "The remaining notes are on the crystal's structure and ground state.", "r²SCAN can choose the wrong magnetic order, or give one to a crystal that really has none."], "caution": "Some of these results are doubtful; see the notes after them.", "values": {"largest_longitudinal_e_C_per_m2": 0.04, "largest_longitudinal_d_pC_per_N": 0.1, "largest_shear_d_pC_per_N": 1.3, "size_of_hydrostatic_d_pC_per_N": 0.0, "largest_longitudinal_g_mV_m_per_N": 0.5, "largest_thickness_coupling_k2_percent": 0.0, "largest_shear_thickness_coupling_k2_percent": 0.0, "largest_clamped_film_e31f_C_per_m2": 0.14, "largest_harvesting_figure_GPa": 0.16, "e_C_per_m2": {"e11": -0.04, "e14": -0.11}, "d_pC_per_N": {"d11": -0.1, "d14": -1.3}, "elastic_constants_GPa": {"C11": 436, "C12": 181, "C13": 95.3, "C33": 266, "C44": 77.8, "C14": 17.0}}, "structure": {"cell": {"a": 9.305, "c": 7.185}, "sites": [["Al", "9d", 0.5569, 0, 0], ["Sn", "3a", 0, 0, 0], ["B", "3b", 0, 0, 0.5], ["B", "9e", 0.4446, 0, 0.5], ["O", "9e", 0.5918, 0, 0.5], ["O", "9e", 0.8515, 0, 0.5], ["O", "18f", 0.0335, 0.2185, 0.1867]], "relaxed_in": "r²SCAN", "starting_structure": "a calculated one from the Alexandria database"}, "ground_state": {"method": "r²SCAN", "program": "dft", "energy_above_hull_meV_per_atom": 56, "magnetic_order": "antiferromagnetic"}, "notes_on_the_results": {"notes": ["The longitudinal e is largest in size along a, at −0.04 C/m². Of that, −0.41 comes from the electrons with the atoms held, and +0.37 from the atoms' shifts, to which the vibration at 117 cm⁻¹ (68% Sn and 19% O, by kinetic energy) gives +0.42.", "A plate's most nearly longitudinal thickness vibration has a coupling k² of under 0.1%, however the plate is cut. A shear thickness vibration's k² is under 0.1% in any cut.", "In a film that its substrate holds in the plane, the transverse coefficient e₃₁,f, which is the charge on its faces for a stretch in the plane, is up to 0.14 C/m² in size, with the film's normal along a. With that normal, e₃₁,f is +0.14 C/m² for a stretch along (x, y, z) = (0.00, 0.78, −0.63), against −0.08 for one across that. Of the +0.14, +0.38 comes from the electrons with the atoms held, and −0.24 from the atoms' shifts, to which the vibration at 1290 cm⁻¹ (72% B and 28% O, by kinetic energy) gives −0.37. The harvesting figure e₃₁,f²/ε is up to 0.16 GPa, with the normal along a, where the film's relative permittivity is 13.1.", "In size, the largest longitudinal d is 0.1 pC/N, along a. The largest voltage coefficient g of a plate with electrodes on its faces, which is d over the free crystal's permittivity, both along its normal, is 0.5 mV m/N, along a. The largest shear coefficient of any cut is 1.3 pC/N in size, with the field along a, and the shear in the plane normal to the field. The crystal isn't polar, so an equal pressure on all sides gives no polarisation.", "The electrons' and the atoms' parts largely cancel, so e and the figures that follow from it are rough.", "A comparison in PBEsol, on the crystal relaxed again, gave no result. In PBEsol the gap is only 0.07 eV, under our limit of 0.1 eV, below which the response to a field may not be converged. That relaxation, and any run in PBEsol with phonons or Berry phases, count in this record's times, but not in its values.", "The remaining notes are on the crystal's structure and ground state.", "In r²SCAN, a gap as narrow as this crystal's is often half the real one, or less.", "By the formula's charges, its Sn has a partly filled s shell, so in the real crystal those ions may split into two valences, and have no moments. In our tests the lowest forms of BaBiO₃, SrBiO₃ and BiO₂ had two Bi sites and no moments."]}, "run_times": {"this_property": ["r²SCAN finite-difference Γ-point phonons with their ground state (80 atoms, 4×4×4 k-mesh, spin-polarised): 82 min on 16 vCPUs (Intel Xeon).", "r²SCAN single point with Berry-phase polarisation, 46 runs (80 atoms, spin-polarised): from 34 s to 4.6 min (both of those: 4×4×4 k-mesh) on 16 vCPUs, summing to 2.0 h.", "HSE06 single point (80 atoms, 16 k-points, spin-polarised): 5.6 min on 16 vCPUs (Intel Xeon).", "HSE06 DFPT permittivity and Born charges with their ground state (80 atoms, 16 k-points, further k-points of its own for the field's response, spin-polarised): 36 min on 32 vCPUs (Intel Xeon).", "PBEsol single point (80 atoms, 16 k-points, spin-polarised): 9 s on 16 vCPUs (Intel Xeon).", "PBEsol relaxation, 3 runs (80 atoms, spin-polarised): from 71 s (4×4×4 k-mesh, 3 steps) to 89 s (162 k-points, 2 steps) on 16 vCPUs (Intel Xeon), summing to 4.0 min.", "PBEsol single point with band energies, 3 runs (80 atoms, 162 k-points, spin-polarised): from 93 s (bands at 30 k-points) to 3.4 min (bands at 45 k-points) on 16 vCPUs (Intel Xeon), summing to 7.0 min.", "Together these used 78 vCPU-hours."]}}